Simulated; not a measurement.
{"formula": "PdPtAuIn", "space_group": "F-43m", "property": "Bader charges", "method": {"name": "r²SCAN, with Bader's analysis of the density", "program": "our DFT code", "known_error": "In our tests on over 100 crystals, our DFT code's and VASP's mean charges of an element differed by 0.01 e in the median, and by about 0.3 e at most, in perchlorates, where our DFT code's match a calculation with all the electrons."}, "notes": ["A Bader charge is not an oxidation state: in a salt it's usually smaller, and in an alloy it also counts how the atoms share the space.", "Our own script averages the atoms' charges, and gives any maximum of the density on a bond between two like atoms of a non-metal or metalloid to those atoms.", "Electrons between the atoms, as in an electride, count as an atom's unless the density has a maximum there.", "The values leave out spin–orbit coupling."], "caution": "The crystal's structure or ground state is in some doubt; see the notes after the results.", "structure": {"cell": {"a": 6.457}, "sites": [["Pd", "4a", 0, 0, 0], ["Pt", "4b", 0.5, 0.5, 0.5], ["Au", "4c", 0.25, 0.25, 0.25], ["In", "4d", 0.75, 0.75, 0.75]], "relaxed_in": "r²SCAN", "starting_structure": "a calculated one from the Alexandria database"}, "values": {"mean_charges_e": {"Pd": -0.17, "Pt": -0.56, "Au": -0.21, "In": 0.94}, "mean_basin_volumes_Å3": {"Pd": 16.1, "Pt": 19.0, "Au": 17.8, "In": 14.4}}, "ground_state": {"method": "r²SCAN", "program": "our DFT code", "energy_above_hull_meV_per_atom": 51, "magnetic_order": "none"}, "notes_on_the_results": {"notes": ["The remaining notes are on the crystal's structure and ground state.", "The crystal lies 51 meV per atom above another structure of this formula, one from Alexandria in space group Pmmm."]}, "run_times": {"this_property": ["Our DFT code, r²SCAN single point with Bader charges (4 atoms, 15×15×15 k-mesh): 22 s on 4 vCPUs (Intel Xeon)."]}}